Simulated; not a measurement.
{"formula": "AgPSe3", "space_group": "C2/m", "property": "infrared spectrum", "method": {"name": "r²SCAN+rVV10, from the harmonic vibrations at Γ and the Born charges, with the response to a field in r²SCAN", "program": "dft", "known_error": "In our tests of r²SCAN on 200 measured infrared and Raman lines of 41 crystals, half of the frequencies were within 1.6% and nine in ten within 7%, soft ones worst, but no intensity was compared with a measurement."}, "notes": ["By symmetry, the optical modes are 8Ag + 7Bg, seen in Raman spectra alone; and 4Au + 8Bu, seen in infrared spectra alone.", "Only a few kinds of bond are examined in naming a mode's motion, so it may also stretch others.", "The lines are at their harmonic, transverse frequencies. Stability away from Γ wasn't calculated. Intensities are areas, averaged over directions and for a mole of the formula as it's written. A relative one has the largest as 100, and is null where symmetry forbids the line. Brackets give the direction of the field that is absorbed. Only the main shares of the kinetic energy are given.", "The remaining notes are on the crystal's structure and ground state.", "r²SCAN+rVV10 puts Cu's and Ag's filled d levels too high, so such a compound's gap is typically 0.6 to 1.1 eV too narrow, and can close."], "caution": "Some of these results are doubtful; see the notes after them.", "structure": {"cell": {"a": 12.088, "b": 7.108, "c": 6.92, "beta": 127.87}, "sites": [["Ag", "4g", 0, 0.2142, 0], ["P", "4i", 0.1586, 0, 0.7263], ["Se", "4h", 0, 0.2378, 0.5], ["Se", "4i", 0.2187, 0, 0.0979], ["Se", "4i", 0.3235, 0, 0.6895]], "relaxed_in": "r²SCAN+rVV10", "starting_structure": "a calculated one, made by putting other elements into a structure from the Materials Project or the Crystallography Open Database and relaxing it with the learned potential PET-OMat"}, "values": {"infrared_active_lines": 12, "strongest_line_cm-1": 368, "its_intensity_km_per_mol": 459, "total_intensity_km_per_mol": 1030, "highest_polar_longitudinal_frequency_cm-1": 466, "lines": [{"frequency_cm-1": 29, "symmetry": "Bg", "relative_intensity": null, "raman_active": true, "kinetic_energy": "Ag 75%, Se 25%"}, {"frequency_cm-1": 45, "symmetry": "Bu (⊥ b)", "relative_intensity": 1, "raman_active": false, "kinetic_energy": "Ag 52%, Se 45%"}, {"frequency_cm-1": 49, "symmetry": "Bg", "relative_intensity": null, "raman_active": true, "kinetic_energy": "Ag 58%, Se 40%"}, {"frequency_cm-1": 56, "symmetry": "Bg", "relative_intensity": null, "raman_active": true, "kinetic_energy": "Se 70%, Ag 30%", "motion": "turns P₂Se₆ groups"}, {"frequency_cm-1": 62, "symmetry": "Ag", "relative_intensity": null, "raman_active": true, "kinetic_energy": "Ag 77%, Se 22%"}, {"frequency_cm-1": 64, "symmetry": "Au (∥ b)", "relative_intensity": 1, "raman_active": false, "kinetic_energy": "Ag 52%, Se 40%"}, {"frequency_cm-1": 71, "symmetry": "Bu (⊥ b)", "relative_intensity": 3, "raman_active": false, "kinetic_energy": "Se 66%, Ag 32%", "motion": "stretches Ag–Se"}, {"frequency_cm-1": 89, "symmetry": "Bu (⊥ b)", "relative_intensity": 5, "raman_active": false, "kinetic_energy": "Se 51%, Ag 45%", "motion": "stretches Ag–Se"}, {"frequency_cm-1": 95, "symmetry": "Ag", "relative_intensity": null, "raman_active": true, "kinetic_energy": "Se 89%", "motion": "turns P₂Se₆ groups"}, {"frequency_cm-1": 103, "symmetry": "Bg", "relative_intensity": null, "raman_active": true, "kinetic_energy": "Se 64%, Ag 28%", "motion": "stretches Ag–Se"}, {"frequency_cm-1": 106, "symmetry": "Au (∥ b)", "relative_intensity": 9, "raman_active": false, "kinetic_energy": "Se 89%", "motion": "bends P₂Se₆ groups"}, {"frequency_cm-1": 116, "symmetry": "Bg", "relative_intensity": null, "raman_active": true, "kinetic_energy": "Se 97%", "motion": "bends P₂Se₆ groups"}, {"frequency_cm-1": 123, "symmetry": "Au (∥ b)", "relative_intensity": 0, "raman_active": false, "kinetic_energy": "Se 89%", "motion": "bends P₂Se₆ groups"}, {"frequency_cm-1": 138, "symmetry": "Ag", "relative_intensity": null, "raman_active": true, "kinetic_energy": "Se 91%", "motion": "bends P₂Se₆ groups"}, {"frequency_cm-1": 147, "symmetry": "Bu (⊥ b)", "relative_intensity": 8, "raman_active": false, "kinetic_energy": "Se 85%", "motion": "bends P₂Se₆ groups"}, {"frequency_cm-1": 149, "symmetry": "Ag", "relative_intensity": null, "raman_active": true, "kinetic_energy": "Se 78%, Ag 18%", "motion": "bends P₂Se₆ groups"}, {"frequency_cm-1": 149, "symmetry": "Bg", "relative_intensity": null, "raman_active": true, "kinetic_energy": "Se 89%", "motion": "bends P₂Se₆ groups"}, {"frequency_cm-1": 156, "symmetry": "Bu (⊥ b)", "relative_intensity": 6, "raman_active": false, "kinetic_energy": "Se 93%", "motion": "bends P₂Se₆ groups"}, {"frequency_cm-1": 169, "symmetry": "Ag", "relative_intensity": null, "raman_active": true, "kinetic_energy": "Se 91%", "motion": "bends P₂Se₆ groups"}, {"frequency_cm-1": 208, "symmetry": "Bu (⊥ b)", "relative_intensity": 3, "raman_active": false, "kinetic_energy": "Se 98%", "motion": "stretches P–Se"}, {"frequency_cm-1": 222, "symmetry": "Ag", "relative_intensity": null, "raman_active": true, "kinetic_energy": "Se 99%", "motion": "stretches P–Se symmetrically"}, {"frequency_cm-1": 304, "symmetry": "Bg", "relative_intensity": null, "raman_active": true, "kinetic_energy": "P 85%, Se 15%", "motion": "stretches P–Se antisymmetrically"}, {"frequency_cm-1": 368, "symmetry": "Bu (⊥ b)", "relative_intensity": 100, "raman_active": false, "kinetic_energy": "P 82%, Se 18%", "motion": "stretches P–Se"}, {"frequency_cm-1": 405, "symmetry": "Au (∥ b)", "relative_intensity": 1, "raman_active": false, "kinetic_energy": "P 81%, Se 19%", "motion": "stretches P–Se"}, {"frequency_cm-1": 432, "symmetry": "Ag", "relative_intensity": null, "raman_active": true, "kinetic_energy": "P 86%", "motion": "stretches P–Se"}, {"frequency_cm-1": 445, "symmetry": "Bu (⊥ b)", "relative_intensity": 87, "raman_active": false, "kinetic_energy": "P 82%, Se 18%", "motion": "stretches P–Se antisymmetrically"}, {"frequency_cm-1": 466, "symmetry": "Ag", "relative_intensity": null, "raman_active": true, "kinetic_energy": "P 85%, Se 15%", "motion": "stretches P–Se"}]}, "ground_state": {"method": "r²SCAN+rVV10", "program": "dft", "energy_above_hull_meV_per_atom": 15, "magnetic_order": "none"}, "notes_on_the_results": {"notes": ["The second strongest line, at 445 cm⁻¹, is 87% as strong as the strongest, so a small error could make them change places.", "The Born charges, as means over directions and each element's atoms, are 1.36 for Ag, 2.37 for P and −1.24 for Se. A line's dipole needn't follow from the mean Born charges, since their principal values run from 0.99 to 1.77 for Ag, from 0.44 to 3.50 for P and from −2.86 to 0.32 for Se."]}, "run_times": {"this_property": ["r²SCAN+rVV10 finite-difference Γ-point phonons with their ground state (10 atoms, 105 k-points): 91 s on 16 vCPUs (AMD EPYC).", "r²SCAN DFPT permittivity and Born charges with their ground state (10 atoms, 105 k-points, further k-points of its own for the field's response): 60 s on 16 vCPUs (AMD EPYC).", "Together these used 40 vCPU-minutes."]}}